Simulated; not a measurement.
{"formula": "CsGd2CuTe4", "space_group": "C2/m", "property": "magnetic ground state among collinear orders", "method": {"name": "r²SCAN+rVV10", "program": "dft", "known_error": "On compounds whose moments are Gd's in our tests, it told rightly whether a magnet has a net moment or is an antiferromagnet in 74 of 88, and gave a net moment to 14 of the 68 antiferromagnets. Its competing phases and elements may have used any of our builds. Put on one zero, their energies agreed within 0.13 meV per atom in nine of ten, but about one magnetic run in fifty ended in another state."}, "notes": ["The moments are spins alone, and a site's is that within a sphere whose radius is about 0.4 of its atom's shortest bond.", "A label such as Gd1 counts that element's sites, in the structure's order.", "The values with spin–orbit coupling rest on a further run, with no atom moved and the spins started along c. All the others leave it out.", "Without spin–orbit coupling, a narrow gap in r²SCAN+rVV10 of a compound of Sb, Te, Hg or Tl can be too wide as well as too narrow."], "caution": "Some of these results are doubtful; see the notes after them.", "structure": {"cell": {"a": 37.672, "b": 4.346, "c": 21.083, "beta": 107.69}, "sites": [["Cs", "4i", 0.0177, 0, 0.2479], ["Cs", "4i", 0.1103, 0, 0.4507], ["Cs", "4i", 0.2377, 0, 0.1132], ["Gd", "2a", 0, 0, 0], ["Gd", "2c", 0, 0, 0.5], ["Gd", "4i", 0.1224, 0, 0.8634], ["Gd", "4i", 0.1672, 0, 0.28], ["Gd", "4i", 0.2412, 0, 0.584], ["Gd", "4i", 0.3687, 0, 0.3077], ["Gd", "4i", 0.3975, 0, 0.9743], ["Cu", "4i", 0.2012, 0, 0.6821], ["Cu", "4i", 0.3896, 0, 0.8272], ["Cu", "4i", 0.4522, 0, 0.3626], ["Te", "4i", 0.0603, 0, 0.9299], ["Te", "4i", 0.0797, 0, 0.6038], ["Te", "4i", 0.1399, 0, 0.1305], ["Te", "4i", 0.1788, 0, 0.7847], ["Te", "4i", 0.2054, 0, 0.4329], ["Te", "4i", 0.275, 0, 0.734], ["Te", "4i", 0.317, 0, 0.3978], ["Te", "4i", 0.3332, 0, 0.0377], ["Te", "4i", 0.3865, 0, 0.7042], ["Te", "4i", 0.4256, 0, 0.2288], ["Te", "4i", 0.4593, 0, 0.9018], ["Te", "4i", 0.4771, 0, 0.5859]], "relaxed_in": "r²SCAN+rVV10", "starting_structure": "a calculated one from the Open Quantum Materials Database"}, "values": {"magnetic_order": "ferrimagnetic", "kind_of_order_is_decided_in_this_method": false, "net_moment_μB_per_formula_unit": 0.0, "site_moments_μB": {"Gd1": 7.02, "Gd2": 7.03, "Gd3": -7.03, "Gd4": [7.02, -7.02], "Gd5": [7.01, -7.01], "Gd6": 7.03, "Gd7": -7.03, "Te1": 0.03, "Te6": [0.03, -0.03], "Te8": 0.05}, "with_spin_orbit": {"sizes_of_spin_moments_μB": {"Gd": 7.0}}, "without_it_on_the_same_k_points": {"sizes_of_spin_moments_μB": {"Gd": 7.02}}, "list_of_orders": [{"order": "spins opposed in half of the Gd3–Gd6 pairs at 4.31 Å, half of the Gd4–Gd7 pairs at 5.61 Å, half of the Gd5–Gd6 pairs at 5.73 Å, all of the Gd1–Gd3 pairs at 6.14 Å and all of the Gd6–Gd7 pairs at 7.43 Å", "energy_meV_per_magnetic_atom": -1.3}, {"order": "spins opposed in half of the Gd3–Gd6 pairs at 4.31 Å, half of the Gd4–Gd7 pairs at 5.61 Å, half of the Gd5–Gd6 pairs at 5.73 Å, all of the Gd1–Gd3 pairs at 6.14 Å and none of the Gd6–Gd7 pairs at 7.43 Å", "energy_meV_per_magnetic_atom": -1.3}, {"order": "the ground state's order (spins opposed in all of the Gd3–Gd6 pairs at 4.31 Å, half of the Gd4–Gd7 pairs at 5.61 Å, half of the Gd5–Gd6 pairs at 5.73 Å and all of the Gd1–Gd3 pairs at 6.14 Å)", "energy_meV_per_magnetic_atom": -1.2}, {"order": "parallel spins", "energy_meV_per_magnetic_atom": 0}]}, "ground_state": {"method": "r²SCAN+rVV10", "program": "dft", "energy_above_hull_meV_per_atom": 0}, "notes_on_the_results": {"notes": ["By their coarse meshes of k-points, the list's energies can be several meV off.", "The magnetic order is undecided, since the lowest states are too close to rank with confidence. One of them has a net moment of 4.7 μB per formula unit, and the values are for another. Its opposed Gd moments are equal, as in an antiferromagnet, and it counts as ferrimagnetic only because no symmetry relates their sites. Spins are opposed in all of the Gd3–Gd6 pairs at 4.31 Å and in none of the Gd3–Gd7 pairs at 4.31 Å. The pairs that Te bridges at over 140° are Gd–Te–Gd at 6.14 Å (178°) and 6.16 Å (179°), all opposed.", "This is the lowest state found from 53 collinear starts. The list's distances and energies, per Gd, are from rougher runs with fewer k-points, on the structure relaxed from parallel spins. With the full k-points, and relaxed only where that promised a gain, this state lies 1.2 meV per Gd below parallel spins. Relaxing this order promised next to no gain, so its structure is the one to which the parallel start relaxed. In the rougher runs, an opposed order at −0.8 meV per Gd has a gap in r²SCAN+rVV10 that is 0.30 eV wider than parallel spins'. The list leaves out further states, from −1.1 up."]}}